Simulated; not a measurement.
{"formula": "Na2SrZrF8", "space_group": "I-4", "property": "effective masses", "method": {"name": "r²SCAN without spin–orbit coupling or phonons, as the bare bands' conductivity masses, averaged over each edge's carriers at 300 K", "program": "The DFT code and BoltzTraP2 26.3.1"}, "notes": ["A carrier's mass is the harmonic mean over directions.", "The distance to the next band is the least at one k-point, among the states within 0.1 eV of the edge.", "A density-of-states mass gives the effective density of states at 300 K, and can lie under the conductivity mass where a band isn't parabolic.", "Values are capped at 50 mₑ. A heavier mass is only rough, and the interpolation's noise can make it far too light.", "Coordinates of k are in the reciprocal axes of the conventional cell.", "The remaining notes are on the crystal's structure and ground state.", "The gap of a halide in r²SCAN is typically 25 to 35% too narrow, by our tests."], "caution": "Some of these results are doubtful; see the notes after them.", "values": {"electron_mass_mₑ": "over 50", "electron_masses_by_direction_mₑ": {"in the ab plane": "over 50", "along c": "over 50"}, "electron_density_of_states_mass_mₑ": 40, "effective_density_of_conduction_states_at_300_K_per_cm3": 6.4e+21, "conduction_bottom_at": "zone-boundary point k = (0, 0, 1)", "distance_to_the_next_conduction_band_eV": 0.73, "hole_mass_mₑ": 14, "hole_masses_by_direction_mₑ": {"in the ab plane": 25, "along c": 7.8}, "hole_density_of_states_mass_mₑ": 20, "effective_density_of_valence_states_at_300_K_per_cm3": 2.3e+21, "valence_top_at": "zone-boundary point k = (0, 0, 1)", "distance_to_the_next_valence_band_eV": 0.0}, "structure": {"cell": {"a": 5.581, "c": 10.77}, "sites": [["Na", "2a", 0, 0, 0], ["Na", "2c", 0, 0.5, 0.25], ["Sr", "2b", 0, 0, 0.5], ["Zr", "2d", 0, 0.5, 0.75], ["F", "8g", 0.1541, 0.3082, 0.9029], ["F", "8g", 0.2103, 0.2202, 0.6758]], "relaxed_in": "r²SCAN", "starting_structure": "a calculated one from the Alexandria database"}, "ground_state": {"method": "r²SCAN", "program": "dft", "energy_above_hull_meV_per_atom": 21, "magnetic_order": "none"}, "notes_on_the_results": {"notes": ["Electrons, whose edge lies at the zone-boundary point k = (0, 0, 1): 260 mₑ in the ab plane and 80 along c, with a harmonic mean of 150. Their density-of-states mass, with all bands and valleys, is 40.1 mₑ. At the edge's own wavevector, the next band lies 0.98 eV higher. Among the states within 0.1 eV of the edge, that vertical distance falls to about 0.73 eV.", "Two bands meet at the valence top, to within 5 meV."], "on_the_method": {"known_error": "We have no test on bands as narrow as its electrons' and holes', whose masses depend strongly on the functional, and whose real carriers often hop as small polarons."}}, "run_times": {"this_property": ["r²SCAN single point with band energies (12 atoms, 4×4×4 k-mesh, bands at 67 k-points): 19 s on 4 vCPUs (Intel Xeon).", "r²SCAN single point with band energies, 3 runs (12 atoms, 4×4×4 k-mesh): from 16 s (bands at 220 k-points) to 36 s (bands at 320 k-points) on 16 vCPUs (Intel Xeon), summing to 76 s.", "BoltzTraP2, band interpolation and Boltzmann transport (12 atoms, 9 bands, 263 irreducible k-points): 5 s on 4 vCPUs (AMD EPYC).", "Together these used 22 vCPU-minutes."]}}